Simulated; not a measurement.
{"formula": "Pd6PtCu2", "space_group": "P4_2/mnm", "property": "relaxed structure and formation energy", "method": {"name": "r²SCAN", "program": "dft", "known_error": "On alloys and other crystals with few anions or none in our tests, it missed measured formation enthalpies by 0.05 eV per atom and volumes by 1.5% on average. Its competing phases and elements may have used any of our builds. Put on one zero, their energies agreed within 0.13 meV per atom in nine of ten, but about one magnetic run in fifty ended in another state."}, "notes": ["A learned potential took the relaxation's first steps, and DFT finished it. No distortion of lower symmetry was looked for, except any that an order of spins or orbitals brings, so the crystal may be unstable against one.", "The values with spin–orbit coupling rest on a further run, with no atom moved and the spins started along c. All the others leave it out.", "The hull is built from a list of measured and predicted phases of these elements, in the same method. Most of those were relaxed by a learned potential and then loosely by DFT, which in a few left the potential's cell as it was.", "In our tests the cohesive energies of 22 transition metals missed by 0.4 eV per atom on average, and a compound carries its elements' errors in proportion.", "The states at the Fermi level are averaged over about 0.1 eV.", "A label such as Pd1 counts that element's sites, in the structure's order.", "The formation energy is relative to fcc Pd (ferromagnetic in r²SCAN, unlike the real metal; the moments lower that metal by about 10 meV per Pd atom), fcc Pt and fcc Cu.", "Our list of phases has no other structure of this formula, so none was compared.", "The magnetic orders were compared without spin–orbit coupling, which is strong on Pt, and can change which is lowest."], "caution": "Some of these results are doubtful; see the notes after them.", "values": {"formation_energy_eV_per_atom": -0.055, "energy_above_hull_meV_per_atom": 18, "cohesive_energy_eV_per_atom": 4.29, "band_gap_eV": 0.0, "states_at_fermi_level_per_eV_per_atom": 0.97, "unenhanced_sommerfeld_coefficient_mJ_per_K2_per_mol_of_atoms": 2.29, "density_g_per_cm3": 12.39, "volume_Å3_per_atom": 14.31, "magnetic_order": "ferromagnetic", "kind_of_order_is_decided_in_this_method": true, "net_moment_μB_per_formula_unit": 2.08, "formation_energy_with_spin_orbit_eV_per_atom": -0.056, "band_gap_with_spin_orbit_eV": 0.0, "states_at_fermi_level_with_spin_orbit_per_eV_per_atom": 1.06, "dimensions_of_bonding": 3, "is_polar": false, "nearest_neighbours_Å": {"Pd–Cu": 2.71, "Pd–Pd": 2.71, "Pd–Pt": 2.71}, "neighbours": {"Pd1": "6 Pd (4 at 2.71 and 2 at 2.74 Å), 2 Pt at 2.71 Å and 4 Cu (2 at 2.72 and 2 at 2.73 Å) [cuboctahedron]", "Pd2": "1 Pt at 2.71 Å, 3 Cu (2 at 2.71 and 1 at 2.73 Å) and 8 Pd at 2.71 to 2.78 Å [cuboctahedron]", "Pt": "8 Pd at 2.71 Å and 4 Cu at 2.72 Å [cuboctahedron]", "Cu": "10 Pd (4 at 2.71, 2 at 2.72 and 4 at 2.73 Å) and 2 Pt at 2.72 Å [cuboctahedron]"}, "shortest_distances_of_other_pairs_Å": {"Pt–Pt": 3.84, "Cu–Cu": 3.84}, "lowest_mixture_of_other_formulas": [{"formula": "Pd6PtCu", "space_group": "Fm-3m", "share_of_atoms": 0.667, "formation_energy_eV_per_atom": -0.051, "structure_is_from": "OQMD"}, {"formula": "PdCu", "space_group": "Pm-3m", "share_of_atoms": 0.222, "formation_energy_eV_per_atom": -0.124, "structure_is_from": "the Materials Project"}, {"formula": "Pd2PtCu", "space_group": "Cmmm", "share_of_atoms": 0.111, "formation_energy_eV_per_atom": -0.102, "structure_is_from": "Alexandria"}], "energy_above_that_mixture_meV_per_atom": 18}, "structure": {"cell": {"a": 8.193, "c": 3.836}, "sites": [["Pd", "4f", 0.3347, 0.3347, 0], ["Pd", "8i", 0.0002, 0.3302, 0], ["Pt", "2a", 0, 0, 0], ["Cu", "4g", 0.3334, 0.6666, 0]], "relaxed_in": "r²SCAN", "before_relaxation": {"source": "a calculated one from the Alexandria database", "space_group": "P4_2/mnm", "cell": {"a": 8.271, "c": 3.89}, "sites": [["Pd", "4f", 0.3356, 0.3356, 0], ["Pd", "8i", 0, 0.3304, 0], ["Pt", "2a", 0, 0, 0], ["Cu", "4g", 0.3327, 0.6673, 0]]}}, "notes_on_the_results": {"notes": ["The relaxed crystal is itself among the listed phases, one from Alexandria.", "DFT often gives a metal weak moments that the real one lacks, so this one's may not be real."]}, "run_times": {"relaxation_and_ground_state": ["The learned potential PET-MAD, first guess at the structure, which DFT may not use (18 atoms): 11 s on 4 vCPUs (AMD EPYC).", "r²SCAN single point, 3 runs (18 atoms): from 33 s (180 k-points, light settings) to 72 s (350 k-points) on 4 vCPUs (Intel Xeon), summing to 2.3 min.", "r²SCAN single point, 50 runs (18 atoms, spin-polarised): from 8 s (192 k-points, light settings) to 89 s (180 k-points, light settings) on 16 vCPUs, summing to 39 min.", "r²SCAN relaxation, 2 runs (18 atoms): 27 s (350 k-points, 5 steps) and 48 s (160 k-points, spin-polarised, 4 steps) on 16 vCPUs (Intel Xeon).", "r²SCAN single point, 18 runs (spin-polarised, light settings): from 95 s to 8.7 min (both of those: 18 atoms, 180 k-points) on 16 vCPUs, summing to 82 min.", "r²SCAN single point with band energies (18 atoms, 350 k-points, bands at 109 k-points, spin-polarised): 83 s on 16 vCPUs (Intel Xeon).", "r²SCAN single point with density of states (18 atoms, 108 k-points, 864-point k-mesh for the density of states, spin-polarised): 61 s on 16 vCPUs (Intel Xeon).", "r²SCAN+SOC single point with density of states (18 atoms, 108 k-points, 864-point k-mesh for the density of states): 3.7 min on 16 vCPUs (Intel Xeon).", "Together these used 34 vCPU-hours."]}}